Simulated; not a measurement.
{"formula": "Zn4In2O7", "space_group": "P6_3/mmc", "property": "spin–orbit splittings at the band edges", "method": {"name": "r²SCAN with spin–orbit coupling", "program": "dft", "known_error": "In our tests on 11 semiconductors with no atom heavier than tellurium, r²SCAN's split-off energies were typically 5% under the measured ones (in Carrier and Wei, arXiv:cond-mat/0403409), while its gaps are usually too narrow, and its spin splittings have had only one test against measurement (Sakano et al., arXiv:1205.3005)."}, "notes": ["The bands, and so the gap, were made self-consistent with spin–orbit coupling, with no atom moved.", "The crystal has an inversion, which with time reversal keeps every level twofold, so no band's spins are split.", "The remaining notes are on the crystal's structure and ground state.", "The gap of an oxide of Zn, Cd, In or tetravalent Sn in r²SCAN is often half the real one."], "values": {"r²SCAN_gap_without_the_coupling_eV": 1.13, "r²SCAN_gap_with_the_coupling_eV": 1.12, "valence_top_at": "Γ", "conduction_bottom_at": "Γ", "valence_spin_splitting_meV": 0, "valence_spin_splitting_coefficient_α_eV_Å": 0, "conduction_spin_splitting_meV": 0, "conduction_spin_splitting_coefficient_α_eV_Å": 0}, "structure": {"cell": {"a": 3.388, "c": 33.008}, "sites": [["Zn", "4e", 0, 0, 0.1665], ["Zn", "4f", "1/3", "2/3", 0.0906], ["In", "2a", 0, 0, 0], ["In", "2c", "1/3", "2/3", 0.25], ["O", "2b", 0, 0, 0.25], ["O", "4e", 0, 0, 0.1071], ["O", "4f", "1/3", "2/3", 0.0314], ["O", "4f", "1/3", "2/3", 0.1836]], "relaxed_in": "r²SCAN", "starting_structure": "a calculated one from the Alexandria database"}, "ground_state": {"method": "r²SCAN", "program": "dft", "energy_above_hull_meV_per_atom": 79, "magnetic_order": "none"}, "notes_on_the_results": {"notes": ["Without the coupling, neither edge is a threefold level that lies clear of the other bands, so no split-off energy is given."]}, "run_times": {"this_property": ["r²SCAN+SOC single point with band energies (26 atoms, 49 k-points, with a search for the band edges over many further k-points): 18 s on 16 vCPUs (AMD EPYC)."]}}